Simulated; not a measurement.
{"formula": "CaAcCr2O8", "space_group": "I-4m2", "property": "band gap", "method": {"name": "HSE06, without phonons or spin–orbit coupling", "program": "dft", "known_error": "In our tests on 44 magnetic insulators of 3d metals, HSE06 missed the measured gap, mostly an edge of absorption, by 0.7 eV on average, and was usually too wide."}, "notes": ["Whether the gap is direct is judged in the zone of the magnetic cell, which is twice as large as the crystal's primitive cell and folds its bands.", "HSE06 can hold up moments and open a false gap in a compound that is really a metal, as many with one d electron or a mixed valence are.", "HSE06 with spin–orbit coupling isn't set up here for magnets.", "Spin–orbit coupling, which is left out, may change this gap.", "The remaining notes are on the crystal's structure and ground state.", "r²SCAN+U can choose the wrong magnetic order, or give one to a crystal that really has none."], "values": {"band_gap_eV": 1.67, "gap_type": "indirect, but nearly direct", "least_direct_gap_eV": 1.7, "band_gap_with_spin_orbit_eV": null, "sizes_of_the_largest_moments_within_atomic_spheres_μB": {"Cr": 0.75}}, "structure": {"cell": {"a": 7.439, "c": 6.52}, "sites": [["Ca", "2a", 0, 0, 0], ["Cr", "2b", 0, 0, 0.5], ["Cr", "2c", 0, 0.5, 0.25], ["Ac", "2d", 0, 0.5, 0.75], ["O", "8i", 0.1736, 0, 0.3322], ["O", "8i", 0.3237, 0, 0.9025]], "relaxed_in": "r²SCAN+U (U = 1 eV on Cr)", "starting_structure": "a calculated one from the Alexandria database"}, "ground_state": {"method": "r²SCAN+U", "program": "dft", "energy_above_hull_meV_per_atom": 45, "band_gap_eV": 0.32, "band_gap_with_spin_orbit_eV": 0.32, "magnetic_order": "antiferromagnetic"}, "run_times": {"this_property": ["HSE06 single point with band energies (24 atoms, 3×3×3 k-mesh, bands at 3 k-points, spin-polarised): 75 s on 32 vCPUs (Intel Xeon)."]}}